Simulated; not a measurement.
{"formula": "CeAgSi2", "space_group": "Cmcm", "property": "magnetic ground state among collinear orders", "method": {"name": "r²SCAN", "program": "dft", "known_error": "On compounds of Ce, Yb and the actinides in our tests, it told rightly whether a magnet has a net moment or is an antiferromagnet in 29 of 41, and gave moments to 30 of 43 that have no magnetic order."}, "notes": ["The moments are spins alone, and a site's is that within a sphere whose radius is about 0.4 of its atom's shortest bond.", "r²SCAN leaves the 4f electron of trivalent Ce at the Fermi level, which can make an insulator a metal. A partly filled 4f shell has several states in r²SCAN, and a calculation can end in one that is up to 0.1 eV per atom above the lowest.", "r²SCAN can give a metal moments that are too large, or that the real one lacks, and can choose the wrong order.", "The moment on Ce is the spin alone, without the orbital moment, which opposes the spin and is usually larger."], "caution": "Some of these results are doubtful; see the notes after them.", "structure": {"cell": {"a": 4.239, "b": 17.54, "c": 4.244}, "sites": [["Ce", "4c", 0, 0.0976, 0.25], ["Ag", "4c", 0, 0.7518, 0.25], ["Si", "4c", 0, 0.3357, 0.25], ["Si", "4c", 0, 0.4676, 0.25]], "relaxed_in": "r²SCAN", "starting_structure": "a calculated one from the Materials Project"}, "values": {"magnetic_order": "antiferromagnetic", "net_moment_μB_per_formula_unit": 0.0, "site_moments_μB": {"Ce": [0.88, -0.88]}}, "ground_state": {"method": "r²SCAN", "program": "dft", "energy_above_hull_meV_per_atom": 0}, "notes_on_the_results": {"notes": ["By their coarse meshes of k-points, the list's energies can be several meV off.", "Spins are opposed in all of the Ce–Ce pairs at 4.03 Å and in half at 4.24 Å. The spins form alternating (112) layers, 1.9 Å apart.", "This is the lowest state found from nine collinear starts. The list's distances and energies, per Ce, are from rougher runs with fewer k-points, on the structure relaxed from parallel spins. With the two compared states relaxed and with the full k-points, this state lies 17.1 meV per Ce below parallel spins. The list leaves out further states, from +2.9 up."]}}